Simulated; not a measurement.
{"formula": "YAsO4", "space_group": "I4_1/amd", "property": "relaxed structure and ground state", "method": {"name": "LDA", "program": "dft", "in_general": "The crystal is relaxed with density functional theory in a plane-wave PAW code, using LDA, the local density approximation, with spin. DFT starts from a learned potential's guess (PET-MAD or PET-OMat) where that lies near the starting structure, and from the starting structure too where the guess goes far. A few collinear magnetic orders are tried wherever a moment survives, and the relaxation keeps the starting symmetry unless such an order lowers it. All this is at 0 K, for perfectly ordered crystals, without zero-point energy, spin–orbit coupling, a Hubbard U or long-range dispersion forces.", "caveats": ["Its PAW files were made for PBE, and in tests two programs' LDA formation energies typically differed by 0.01 eV per atom, and by 0.02 in oxides."]}, "values": {"volume_Å3_per_atom": 12.64, "density_g_per_cm3": 4.99, "formation_energy_eV_per_atom": -2.715, "band_gap_eV": 4.14, "least_direct_gap_eV": 4.14, "magnetic_order": "none"}, "structure": {"origin_choice": 2, "cell": {"a": 6.977, "c": 6.23}, "sites": [["Y", "4a", 0, 0.75, 0.125], ["As", "4b", 0, 0.25, 0.375], ["O", "16h", 0, 0.0674, 0.1982]], "relaxed_in": "LDA", "starting_structure": "a calculated one from the Materials Project", "before_relaxation": {"space_group": "I4_1/amd", "origin_choice": 2, "cell": {"a": 7.068, "c": 6.311}, "sites": [["Y", "4a", 0, 0.75, 0.125], ["As", "4b", 0, 0.25, 0.375], ["O", "16h", 0, 0.0682, 0.2]]}}, "notes_on_the_results": {"notes": ["Relaxed YAsO₄: space group I4_1/amd, 12 atoms in the primitive cell, 12.64 Å³ per atom, 4.99 g/cm³", "Neighbours: Y has 8 O (4 at 2.26 and 4 at 2.38 Å). As has 4 O at 1.68 Å [AsO₄ tetrahedron, angles 98 to 115°]. O has 1 As at 1.68 Å and 2 Y at 2.26 and 2.38 Å. The shortest Y–Y distance is 3.82 Å.", "Formation energy: −2.715 eV per atom, from hcp Y (space group P6_3/mmc), grey As (space group R-3m) and O₂ molecules.", "Magnetism: no moments survive from a start with parallel spins.", "Band gap (LDA): 4.14 eV, direct, at Γ."]}, "run_times": {"this_calculation": ["LDA single point, 2 runs (12 atoms): 6 s (4×4×4 k-mesh, spin-polarised) and 8 s (256 k-points) on 4 vCPUs (AMD EPYC).", "LDA relaxation (12 atoms, 4×4×4 k-mesh, 7 steps): 6 s on 4 vCPUs (AMD EPYC).", "LDA single point with band energies, 3 runs (12 atoms, 4×4×4 k-mesh): from 3 s (bands at 9 k-points) to 5 s (bands at 60 k-points) on 4 vCPUs (AMD EPYC), summing to 11 s.", "Together these used 2.1 vCPU-minutes."]}}